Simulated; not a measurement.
{"film": "amorphous In–Ga–Zn oxide (In:Ga:Zn = 3:1:2)", "defect": "one H in an oxygen vacancy", "method": "Plane-wave PAW DFT in VASP 6.6.1, with the potentials In_d, Ga_d_GW, Zn, O and H, at 450 eV, in a periodic amorphous cell of about 72 metal atoms, made self-consistent at the one k-point (¼, ¼, ¼). Each run begins with a rough one in PBEsol, which in a charged cell gives a BRMIX warning, as it starts from neutral atoms. Every run is a single point at a structure that r²SCAN relaxed in our DFT code, in a cell that a learned potential had quenched. A defect's structure is a minimum from a search about one site. It needn't be the lowest there, nor its charge the stable one. The cell has one defect for about 100 O, and a uniform background cancels any charge. Its O are matched to the perfect film's by the least movement, which also names any vacant site, and a distance from the defect is from the nearest of that site and its H. r²SCAN and LAK are meta-GGAs, and HSE06 is a screened hybrid. A shift is a core electron's binding energy, as XPS sees it, less its element's mean in the perfect cell. An initial-state shift has no hole, and is that of the depth of r²SCAN's 1s level, for the metals too. A shift with the hole comes from the cost in total energy of taking an electron from one atom's O 1s, In 3d, Ga 2p or Zn 2p shell and out of the cell, while the valence electrons relax, without spin, and the atoms and the other core electrons are held. That cost less the 1s level's depth is set against its mean over eight O, or two atoms of that metal, drawn at random from the perfect cell, and the difference is added to the initial-state shift. A defect's cell is aligned with the perfect one on the levels of the half of the atoms that lie furthest from the defect. The atoms described are any hydroxyl's O, the nearest metal to any H on metal and, where electrons are trapped, the nearby metal or pair of metals whose spheres gain most s electrons in r²SCAN. Beside an H, those must also match the metals that hold the electrons in our DFT code. If that leaves no O or no metal, the most changed one is added, which is that within 4 Å whose 1s level the defect moves most, up or down. In, Ga and Zn count as bonded to O within 2.65, 2.35 and 2.5 Å, and to H within 2.45, 2.2 and 2.25, and H to O within 1.3.", "film's_making": "The film is modelled by 7 cubic, periodic and stoichiometric cells of 168 atoms, with no surface and no hydrogen of their own. A learned potential cooled each from a melt, at 10 K/ps from 1,900 to 700 K, at no pressure. 1 more of this film's cells was dropped for beginning to crystallise. r²SCAN relaxed the cells to zero pressure, though a cube keeps a shear stress of about 1 GPa, and aged them: it put a vacancy (neutral, and +2) or a proton at each O, or a hydride beside each metal atom, relaxed, undid that and relaxed again, and kept any form that was over 0.04 eV lower with no O–O or metal–metal bond. A wider search can still find lower ones. A sputtered or ALD film isn't made so, and its structure may differ.", "known_errors": "An initial-state shift can have the wrong sign beside a defect: in our first 450 or so defects, r²SCAN's hole added 0.4 to 1.0 eV at a hydroxyl, and took 0.3 to 1.0 eV from a metal with trapped electrons, 0.2 ± 0.1 from a hydride's metal and 0.1 ± 0.2 from an O beside a vacancy. Beside a charged defect that was alone, with no free carriers, the shifts would be roughly 0.2 eV higher for each positive charge and lower for each negative one, which can be 100% of them, and that isn't added. The few drawn atoms leave the zero of the shifts with a hole unsure by about 0.04 eV, or 8% of a shift of 0.5 eV. In five defects' cells, a cutoff of 600 eV or four k-points moved r²SCAN's shifts by at most 0.01 eV, or 2% of their mean size. Between gases, such shifts were within about 5% of those of PySCF with all electrons, though each metal had only two or three gases. No larger cell was tried, and no second code has repeated a film.", "lab_check": "Against hydroxyls' measured O 1s shifts in eight crystalline hydroxides and oxyhydroxides, r²SCAN's were 14% (0.16 eV) off on average, mostly too small, which passes our bar of 25%. LAK's and HSE06's were 12% off. In amorphous InGaZnO₄, ZnGa₂O₄ and ZnAl₂O₄, seven separations of O 1s from a metal's line, less the same in that metal's own oxide, were 92% (0.23 eV) off in r²SCAN, which misses that bar, though the sources themselves scatter by 0.1 to 0.3 eV. The shifts of metal–metal bonds in GaSe and InSe had the right sign and were 33% too small, but are too few for a test. No shift at a vacancy or a hydride was checked.", "series": "XPS shifts: single H atoms in oxygen vacancies in amorphous In–Ga–Zn oxide (In:Ga:Zn = 3:1:2)", "cell": {"name": "cell 4, site 103", "atoms_with_no_defect": "In36 Ga12 Zn24 O96", "side_Å": 12.93, "film's_density_g/cm³": 6.19}, "charge": "+1", "hydrogen_is": "H on metal", "metals_about_the_vacant_site_in_the_perfect_film": "In3Zn", "atoms_within_4_Å_of_the_defect_or_described_below,_by_their_numbers_in_this_cell,_xyz_in_Å": "the vacant site: 0.09 0.02 0.39; H 167: 0.00 0.00 0.00; Zn 70: 0.13 -1.91 -0.07; In 23: -0.91 1.47 -0.88; In 9: -1.81 -0.01 1.96; In 30: 2.45 -0.27 1.25; O 162: -1.52 -1.87 1.05; O 146: 1.99 -1.76 -0.13; O 85: -0.40 0.89 3.06; O 129: 0.24 2.92 0.20; O 164: -2.05 -0.19 -2.06; O 145: -2.56 1.33 0.54; O 125: 2.87 1.00 -0.68; O 89: 0.29 1.79 -2.54; O 119: 2.15 1.68 2.07; O 107: 1.55 -1.25 2.94; Zn 68: -0.68 -1.34 -2.94; O 126: -0.90 -2.86 -1.45; In 20: 0.43 2.76 2.67; In 19: 2.09 0.93 -2.79; In 5: 2.41 2.89 0.25; In 13: -2.79 -2.47 -0.60; Ga 44: 0.41 -0.42 4.17; O 134: 0.97 -0.72 -3.73", "atoms": [{"line": "O 1s of atom 146", "is": "the most changed O within 4 Å", "neighbours_(and_how_many_O_each_metal_has)": "Zn at 1.87 Å (3 O), Ga at 1.87 Å (5 O), In at 2.08 Å (5 O)", "from_the_defect_Å": 2.66, "in_the_perfect_film": "Ga at 1.83 Å (5 O), Zn at 1.90 Å (4 O), In at 2.12 Å (6 O)", "moved_from_there_Å": 0.15, "initial-state_shift_in_r²SCAN_eV": 0.03, "of_which_the_change_from_the_perfect_film_eV": 0.43, "shift_with_the_hole_eV": {"r²SCAN": 0.07, "LAK": 0.07, "HSE06": 0.06}}, {"line": "Zn 2p of atom 70", "is": "the nearest metal to an H on metal", "neighbours": "O at 1.87, 1.97 and 1.99 Å; H at 1.91 Å; nearest metal In at 3.02 Å", "from_the_defect_Å": 1.91, "in_the_perfect_film": "O at 1.90, 1.98, 2.02 and 2.06 Å; nearest metal In at 2.98 Å", "moved_from_there_Å": 0.04, "initial-state_shift_in_r²SCAN_eV": 0.74, "of_which_the_change_from_the_perfect_film_eV": 0.71, "shift_with_the_hole_eV": {"r²SCAN": 0.49, "LAK": 0.49, "HSE06": 0.52}}], "other_atoms_within_4_Å": {"columns": "the atom (and its neighbours), its distance from the defect in Å, its initial-state shift in r²SCAN, and the change in that from the perfect film, in eV", "rows": ["In 23 (5 O and 1 H, was 6 O) 1.94 -0.19 0.36", "In 9 (5 O, was 6 O) 2.47 -0.02 0.37", "In 30 (5 O, was 6 O) 2.53 0.00 0.48", "O 162 (In2Zn2) 2.57 0.46 0.42", "O 85 (In2Ga) 2.86 -0.31 0.30", "O 129 (In4) 2.90 -0.10 0.14", "O 164 (InGaZn) 2.91 0.05 0.04", "O 145 (In4) 2.93 0.34 0.22", "O 125 (In4) 3.11 0.08 0.06", "O 89 (In3) 3.12 -0.60 0.06", "O 119 (In4) 3.14 -0.13 0.13", "O 107 (In2Ga) 3.21 -0.33 0.23", "Zn 68 (4 O) 3.30 0.15 0.06", "O 126 (In2Zn2) 3.33 0.43 0.07", "In 20 (6 O) 3.58 -0.32 0.04", "In 19 (5 O) 3.61 -0.05 0.05", "In 5 (6 O) 3.69 -0.07 0.03", "In 13 (5 O) 3.77 0.05 0.07", "Ga 44 (5 O) 3.82 -0.15 0.18", "O 134 (InGaZn) 3.92 -0.15 0.02"]}, "initial-state_shifts_in_r²SCAN_of_the_cell's_95_O": {"mean_change_from_the_perfect_film_of_the_12_within_4_Å_eV": 0.18, "greatest_eV": {"here": 1.11, "at_the_same_sites_in_the_perfect_film": 1.11}, "number_over_+0.8_eV": {"here": 2, "at_the_same_sites_in_the_perfect_film": 3}}, "rough_addition_to_the_shifts_beside_the_defect_if_it_were_alone,_with_no_background_or_free_carriers,_as_a_point_charge_in_the_film's_calculated_static_permittivity_eV": 0.19, "mean_seconds_for_one_hole_on_16_vCPUs,_with_the_last_two_starting_from_r²SCAN's_orbitals": {"the start in PBEsol": 241, "r²SCAN": 376, "LAK": 480, "HSE06": 2802}, "run_times": ["r²SCAN ground state, with core levels and field gradients, in VASP, 2 runs (168 atoms): 571 to 1,009 s each on 16 vCPUs (AMD EPYC, Intel Xeon).", "single points with a core hole in r²SCAN, then LAK, then HSE06, in VASP, 2 runs (168 atoms): 3,428 to 4,372 s each on 16 vCPUs (AMD EPYC, Intel Xeon).", "LAK ground state, with core levels and field gradients, in VASP (168 atoms): 1,390 s on 16 vCPUs (Intel Xeon).", "HSE06 ground state, with core levels and field gradients, in VASP (168 atoms): 3,855 s on 16 vCPUs (Intel Xeon)."]}